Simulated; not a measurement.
{"formula": "Sr3MgPt8", "space_group": "R3m", "property": "Bader charges", "method": {"name": "r²SCAN, with Bader's analysis of the density", "program": "our DFT code", "known_error": "In our tests on over 100 crystals, our DFT code's and VASP's mean charges of an element differed by 0.01 e in the median, and by about 0.3 e at most, in perchlorates, where our DFT code's match a calculation with all the electrons."}, "notes": ["A Bader charge is not an oxidation state: in a salt it's usually smaller, and in an alloy it also counts how the atoms share the space.", "Our own script averages the atoms' charges, and gives any maximum of the density on a bond between two like atoms of a non-metal or metalloid to those atoms.", "Electrons between the atoms, as in an electride, count as an atom's unless the density has a maximum there.", "The values leave out spin–orbit coupling."], "values": {"mean_charges_e": {"Sr": 1.38, "Mg": 1.58, "Pt": -0.71}, "mean_basin_volumes_Å3": {"Sr": 16.4, "Mg": 7.2, "Pt": 21.8}}, "structure": {"cell": {"a": 5.464, "c": 26.777}, "sites": [["Sr", "3a", 0, 0, 0], ["Sr", "3a", 0, 0, 0.1265], ["Sr", "3a", 0, 0, 0.5043], ["Mg", "3a", 0, 0, 0.6287], ["Pt", "3a", 0, 0, 0.3134], ["Pt", "3a", 0, 0, 0.8141], ["Pt", "9b", 0.1655, 0.8345, 0.8995], ["Pt", "9b", 0.1687, 0.8313, 0.3951]], "relaxed_in": "r²SCAN", "starting_structure": "a calculated one from the Alexandria database"}, "ground_state": {"method": "r²SCAN", "program": "our DFT code", "energy_above_hull_meV_per_atom": 34, "magnetic_order": "none"}, "run_times": {"this_property": ["Our DFT code, r²SCAN single point with Bader charges (12 atoms, 500 k-points): 55 s on 4 vCPUs (AMD EPYC)."]}}